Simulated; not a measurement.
{"material": "amorphous B₄₂Si₃₀N₁₉O₉ at 2.638 g/cm³", "nominal_atomic_percent": {"B": 42.0, "N": 19.0, "O": 9.0, "Si": 30.0}, "how_its_cells_were_made": "Learned potentials (NEPs) cooled 6 melts of about 100 atoms (starting temperature 3400 to 3900 K) at 7.7 to 33 K/ps, at the stated density. Of several coolings of each, the amorphous one of lowest energy was annealed by the learned potential PET-MAD. The amorphous ones were 6 from NEP89. VASP, in r²SCAN+rVV10 without spin, then relaxed each glass's atoms at 0 K. Springs hindered gas molecules from forming while it was hot. The density is an input. So fast a quench leaves far more dangling bonds than a real film has, and the composition may really crystallise or unmix.", "cell": "Number 5 of 6. One cell's values scatter about the glass's.", "atoms_in_the_cell": {"B": 41, "N": 19, "O": 9, "Si": 29}, "structure": {"method": "A learned potential's quench, last relaxed in r²SCAN+rVV10 by our DFT code.", "cubic_cell_side_angstrom": 10.163, "positions_angstrom": {"B": [[7.58, 3.25, 6.15], [9.79, 6.91, 2.43], [5.95, 5.12, 4.57], [2.4, 6.69, 0.52], [9.9, 2.88, 1.94], [7.58, 7.53, 4.31], [8.97, 2.08, 0.56], [3.05, 7.6, 6.07], [6.1, 3.5, 3.7], [6.23, 5.46, 8.01], [7.82, 2.89, 4.43], [1.93, 5.39, 5.69], [8.29, 0.41, 1.25], [9.93, 5.34, 4.42], [3.72, 3.31, 8.58], [1.12, 8.89, 6.92], [7.23, 2.58, 2.81], [7.65, 6.0, 5.19], [7.26, 4.54, 0.66], [4.56, 1.66, 8.83], [8.81, 3.07, 3.18], [7.4, 2.17, 7.49], [5.87, 7.12, 0.73], [3.77, 8.63, 4.06], [8.28, 1.63, 5.85], [9.76, 8.93, 3.73], [6.49, 4.79, 6.37], [9.42, 7.78, 8.11], [9.75, 1.13, 9.22], [2.91, 2.28, 5.61], [7.83, 5.28, 9.15], [8.6, 2.12, 8.73], [0.94, 4.73, 0.98], [3.98, 2.06, 1.67], [9.64, 5.54, 9.26], [6.12, 3.55, 5.33], [6.35, 4.5, 9.47], [5.57, 5.19, 0.82], [6.96, 6.16, 3.69], [8.21, 3.41, 1.53], [7.34, 1.91, 1.16]], "N": [[4.36, 7.47, 3.46], [1.2, 0.13, 1.34], [1.52, 9.94, 6.0], [0.12, 6.62, 8.62], [8.52, 8.61, 4.39], [3.96, 8.8, 5.6], [1.02, 3.66, 1.93], [1.1, 4.79, 4.65], [10.11, 0.19, 3.74], [2.09, 7.8, 7.12], [2.73, 7.97, 1.01], [1.99, 2.1, 4.28], [9.75, 1.65, 6.09], [2.97, 6.37, 5.36], [2.93, 6.19, 9.38], [2.93, 9.59, 3.38], [1.82, 5.03, 7.06], [3.4, 4.6, 3.21], [0.43, 8.07, 2.9]], "O": [[1.55, 5.92, 1.25], [8.38, 7.49, 7.24], [8.66, 8.27, 9.43], [6.84, 9.93, 8.86], [9.01, 5.56, 5.4], [0.14, 4.61, 10.02], [9.65, 5.77, 3.15], [8.97, 7.02, 1.35], [10.13, 8.91, 7.61]], "Si": [[6.9, 7.01, 6.84], [8.29, 9.9, 9.62], [7.82, 7.06, 0.2], [5.95, 7.46, 2.69], [1.4, 0.64, 9.86], [0.71, 0.96, 5.03], [2.98, 2.3, 10.14], [4.9, 0.11, 1.63], [4.72, 3.88, 2.25], [3.4, 1.18, 3.4], [7.48, 10.06, 4.85], [9.96, 0.83, 2.14], [1.77, 6.39, 8.1], [3.14, 0.21, 6.39], [5.58, 1.78, 0.36], [2.29, 3.33, 7.22], [4.83, 1.9, 5.18], [0.17, 2.34, 7.58], [1.81, 8.91, 2.16], [3.4, 10.08, 8.74], [1.87, 3.83, 3.44], [6.0, 0.64, 7.71], [4.28, 8.51, 0.29], [4.13, 5.89, 4.17], [6.91, 0.45, 2.67], [8.64, 4.0, 7.65], [4.37, 5.16, 9.27], [5.76, 9.0, 6.16], [5.73, 3.21, 8.08]]}}, "density": {"method": "It's an input.", "g_per_cm3": 2.64}, "pressure": {"method": "The static pressure at that density, in r²SCAN+rVV10 by our DFT code.", "known_error": "It was within 1.5 GPa of VASP's in 19 films. It depends on the quench, and isn't a prediction of a deposited film's stress.", "gpa": -0.4}, "thermal_conductivity": {"method": "Calculated by the harmonic theory of Allen and Feldman, in r²SCAN+rVV10 without spin, by our plane-wave PAW DFT code. That relaxed the cell's atoms again at its volume, to 0.003 eV/Å, and found its force constants by perturbation theory, at 500 eV and the k-point (¼, ¼, ¼). They were interpolated to 4×4×4 wavevectors. The long-ranged forces of the Born charges are left out in this cell, and the levels there are smeared by 0.05 eV. A mode's diffusivity sums its couplings to the others by the heat flux, and we gave that sum's delta function a Gaussian's standard deviation of 1.7 meV, which is four spacings of the lower half of the modes. The modes have Bose–Einstein statistics, and the structure is frozen at every temperature. Anharmonicity, the long free paths of sound waves, any electrons' heat and a film's interfaces are left out.", "known_error": "It failed its check, and can read far too low. For 17 films of silicon nitride, silicon and carbon at room temperature, it gave a median 0.7 of the measured value, and 0.4 to 1.0 for eight in ten. It told them apart no better than one constant does. Hydrogenated silicon came out at a third of the measured value, and a bulk diamond-like carbon at under a tenth. Three carbon films read 0.8 to 1.5 at room temperature, and 0.4 to 0.9 at 100 K.", "cautions": ["Some of these results are doubtful; see the notes after them."], "at_300_k_w_per_m_k": 0.996, "along_x_y_and_z_at_300_k_w_per_m_k": [1.02, 0.916, 1.05], "by_temperature_w_per_m_k": {"100 K": 0.432, "150 K": 0.653, "200 K": 0.81, "250 K": 0.919, "300 K": 0.996, "400 K": 1.09, "500 K": 1.15, "600 K": 1.18}, "notes_on_the_results": {"cautions": ["In this cell, halving or doubling the Gaussian changes the value at 100 K by 16%.", "Its response to a field was very uneven, or off by over 10% by the program's estimate, so it was run again without the field."]}}, "run_times": ["r²SCAN+rVV10 relaxation, perturbation theory with a field and Allen–Feldman sums in our DFT code (98 atoms): 578 s on 16 vCPUs (AMD EPYC).", "r²SCAN+rVV10 relaxation, perturbation theory and Allen–Feldman sums in our DFT code (98 atoms): 423 s on 16 vCPUs (AMD EPYC)."]}